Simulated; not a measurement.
{"formula": "Ti2ZnB2", "space_group": "Cmmm", "property": "optical response and colour of a metal", "method": {"name": "r²SCAN", "program": "dft", "known_error": "In our tests on 21 metals, its reflectance near 633 nm missed the measured one by 4 percentage points in the median, but by 19 to 28 in copper, TiN and AuAl₂, and in an earlier test by 38 in VN."}, "notes": ["The spectrum is that of independent particles, without local fields or spin–orbit coupling. The free electrons' damping isn't calculated, but taken as 0.1 eV. The transitions between bands are smeared by 0.1 eV, and their lifetimes, which would smooth peaks and dips, are left out.", "A reflectance is a flat surface's at normal incidence, and the colour is that of its mirror reflection in daylight. They and ε are means over polarisations. The film is free-standing and has that mean ε, and the sunlight is AM1.5G. The sphere is far smaller than the wavelength, and a value for a range is a mean over photon energy.", "The lowest plasmon is taken as the first energy at which ε₁ rises through zero with an ε₂ under 2, or under 5 if that zero is sharp. The strongest peak of energy loss can lie far higher. Over 8 eV ε₁ often grazes zero, so the plasmon can be many eV wide, and another zero could have counted. Its energy hasn't been tested against measurement."], "values": {"unscreened_plasma_energy_of_free_electrons_eV": 3.69, "least_unscreened_plasma_energy_over_polarisations_eV": 3.29, "polarisation_of_plasmon_and_onset": "along a", "lowest_plasmon_eV": 11.12, "interband_onset_eV": null, "reflectance_percent": {"450 nm": 47, "550 nm": 47, "633 nm": 48, "650 nm": 49}, "permittivity_at_633_nm": {"ε1": 5.4, "ε2": 18}, "interband_ε2": {"0.5 eV": 26, "0.75 eV": 25, "1 eV": 23, "1.25 eV": 23, "1.5 eV": 21, "2 eV": 18, "3 eV": 14, "5 eV": 9.5}, "colour_CIELAB": {"L*": 74, "a*": 1, "b*": 0, "C*": 1}, "sunlight_absorbed_by_an_opaque_piece_percent": 49, "daylight_through_a_10_nm_film_percent": 26, "width_of_hyperbolic_range_eV": 0.0, "absorption_of_a_small_sphere_in_water_um2_per_um3": {"400 to 700 nm": 13, "700 to 1350 nm": 5.5}, "mean_interband_ε2_from_800_to_2500_nm": 23}, "structure": {"cell": {"a": 3.024, "b": 11.325, "c": 3.249}, "sites": [["Ti", "4i", 0, 0.1414, 0], ["Zn", "2c", 0.5, 0, 0.5], ["B", "4j", 0, 0.2877, 0.5]], "relaxed_in": "r²SCAN", "starting_structure": "a calculated one, made by putting other elements into a structure from the Materials Project or the Crystallography Open Database and relaxing it with the learned potential PET-OMat"}, "ground_state": {"method": "r²SCAN", "program": "dft", "energy_above_hull_meV_per_atom": 8, "magnetic_order": "none"}, "notes_on_the_results": {"notes": ["The free electrons' plasma energy is 3.69 eV (3.9 along a, 3.3 along b and 3.8 along c). The plasmon is given for light polarised along a, where the crystal conducts best. That polarisation's ε₁ first rises through zero at 0.80 eV, but with an ε₂ of 23 that is too damped to count as a plasmon. The lowest zero that is sharp, or has little loss, is the plasmon at 11.12 eV.", "Up to 8 eV, the mean ε₂ of the transitions between bands has a local peak of 10 at 5.9 eV. For light polarised along a, the ε₂ of the transitions between bands is already over 1 at 0.3 eV, the lowest energy that is looked at, so no onset is given. A clear window, in which it stays under 1 just above the plasmon, is looked for only where the plasmon lies under 5 eV.", "The absorption of a small sphere of it in water has no strong, clear peak between 0.5 and 5 eV, but rises to 45 μm² per μm³ by 5 eV. The sphere's plasmon needs ε₁ near −3.5 and a small ε₂.", "From 5.92 eV to 7.77 eV, ε₁ is negative for one polarisation and positive for another, and that is the widest of several such stretches. But to count as hyperbolic it has to be larger in size than ε₂ in both, and no such range is 0.05 eV wide. Within that stretch it comes nearest at 7.44 eV, where ε is 0.46 + 5.9i along a, 2.8 + 9.9i along b and −2.7 + 9.8i along c."]}, "run_times": {"this_property": ["r²SCAN single point with independent-particle optics (5 atoms, 1,080 k-points, 540-point k-mesh for the optics, 51 bands, k·p interpolation between the k-points): 28 s on 4 vCPUs (AMD EPYC)."]}}